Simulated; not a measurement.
{"formula": "RbK3Cr2O8", "space_group": "P-3m1", "property": "band gap", "method": {"name": "HSE06, without phonons or spin–orbit coupling, but for the values that name the coupling", "program": "dft", "known_error": "We have no test on chromates, and in our tests on 35 oxides of other early transition metals with wide gaps, HSE06 lay 1.0 eV above the measured edge of absorption on average."}, "notes": ["The chromate ion also absorbs light below this gap, by an excitation within the ion, so the gap is no edge of absorption."], "values": {"band_gap_eV": 4.53, "gap_type": "indirect", "valence_top_at": "Γ", "conduction_bottom_at": "M", "least_direct_gap_eV": 4.6, "least_direct_gap_at": "M", "band_gap_with_spin_orbit_eV": 4.52}, "structure": {"cell": {"a": 5.924, "c": 8.568}, "sites": [["Rb", "1a", 0, 0, 0], ["K", "1b", 0, 0, 0.5], ["K", "2d", "1/3", "2/3", 0.2157], ["Cr", "2d", "1/3", "2/3", 0.6986], ["O", "2d", "1/3", "2/3", 0.5091], ["O", "6i", 0.1824, 0.8176, 0.7638]], "relaxed_in": "r²SCAN", "starting_structure": "a calculated one from the Alexandria database"}, "ground_state": {"method": "r²SCAN", "program": "dft", "energy_above_hull_meV_per_atom": 56, "band_gap_eV": 3.36, "magnetic_order": "none"}, "notes_on_the_results": {"notes": ["The gap with spin–orbit coupling is HSE06's, less the 0.01 eV that the coupling takes from the gap in r²SCAN on this structure."]}, "run_times": {"this_property": ["HSE06 single point with band energies (14 atoms, 36 k-points, bands at 4 k-points): 36 s on 16 vCPUs (Intel Xeon).", "r²SCAN+SOC single point with band energies (14 atoms, 36 k-points, with a search for the band edges over many further k-points): 12 s on 16 vCPUs (Intel Xeon).", "Together these used 13 vCPU-minutes.", "Of these, the runs added for a study of the band edges with spin–orbit coupling (methods run: r²SCAN+SOC) used 3.2 vCPU-minutes.", "A calculation may also rest on runs that weren't added for it."]}}